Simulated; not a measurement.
{"formula": "Ba4AuSe3", "space_group": "Pm-3m", "property": "electric field gradients and quadrupole couplings", "method": {"name": "r²SCAN+rVV10", "program": "dft", "known_error": "In our tests on 74 crystals, none a known magnet or with a U, 83 quadrupole couplings lay typically 10% from the measured ones, but small ones can be far off, and in four salts with nearly degenerate d orbitals Fe's Mössbauer splittings were mostly 1.6 to 3 times too large."}, "notes": ["The gradients are for atoms at rest. Vzz is the tensor's principal value of largest size. A coupling is the size of eQVzz/h, for the isotope's tabulated quadrupole moment Q (Stone, IAEA, INDC(NDS)-0833, 2021). A site's number counts its element's sites in the structure's order.", "Spin–orbit coupling is left out, which can move the gradients at and beside Au. In our tests it moved some heavy elements' by next to nothing, and Bi's in Bi₂Se₃ by over half.", "The gradients are those of the magnetic state, whose order, uneven filling of the orbitals or slight distortion can give a site a gradient or an asymmetry that the structure's symmetry forbids. Where it makes a site's atoms differ, the largest is given. An NQR line leaves out the hyperfine field of that order, which would split it.", "The remaining notes are on the crystal's structure and ground state.", "r²SCAN+rVV10 can give a metal moments that are too large, or that the real one lacks, and can choose the wrong order."], "caution": "Some of these results are doubtful; see the notes after them.", "structure": {"cell": {"a": 6.616}, "sites": [["Ba", "1a", 0, 0, 0], ["Ba", "3c", 0, 0.5, 0.5], ["Au", "1b", 0.5, 0.5, 0.5], ["Se", "3d", 0.5, 0, 0]], "relaxed_in": "r²SCAN+rVV10", "starting_structure": "a calculated one from the Alexandria database"}, "values": {"sites": {"Ba1": {"Vzz_1e21_V_per_m2": 0.0}, "Ba2": {"Vzz_1e21_V_per_m2": 9.88, "asymmetry": 0.0, "Vzz_axis": "along ⟨100⟩ (towards a neighbouring Au)", "isotope": "137Ba", "quadrupole_coupling_size_MHz": 56.4, "highest_NQR_line_MHz": 28.2}, "Au": {"Vzz_1e21_V_per_m2": 0.0}, "Se": {"Vzz_1e21_V_per_m2": -0.36, "asymmetry": 0.0}}}, "ground_state": {"method": "r²SCAN+rVV10", "program": "dft", "energy_above_hull_meV_per_atom": 90, "magnetic_order": "ferromagnetic", "kind_of_order_is_decided_in_this_method": false}, "notes_on_the_results": {"notes": ["At Se, a coarser mesh of k-points may change the gradient by up to a quarter, or by 0.04 × 10²¹ V/m² where it is small."]}, "run_times": {"this_property": ["r²SCAN+rVV10 single point with electric field gradients, 2 runs (8 atoms, spin-polarised): 32 s (686 k-points) and 52 s (1,372 k-points) on 16 vCPUs (Intel Xeon)."]}}